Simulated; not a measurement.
{"formula": "CoFeP2O7", "space_group": "P1", "property": "surface energy and band edges", "of": {"face": "(0 0 1)", "terminations": ["O, with O at 0.10 Å and Co at 0.31 Å beneath it as cut", "2 O, with Fe at 0.40 Å beneath it as cut"]}, "method": {"name": "r²SCAN+U (U = 2.3 eV on Co and 2.5 eV on Fe) on a slab", "program": "dft"}, "notes": ["The cut breaks 8.6 Co–O (2.11 to 2.27 Å) and 4.3 Fe–O (2.14 Å) bonds per nm², besides 4.3 Fe–O (2.55 Å) contacts, for the two new faces together.", "The slab's two sides differ, so its energy and stress are their means, and any pair of numbers is in the order of the terminations.", "With a U, the d or f electrons at a face may have several states, and no other was sought.", "The slab is bare and stoichiometric. A learned potential (PET-OMat) chose its cut.", "The remaining notes are on the crystal's structure and ground state.", "In our tests on oxides, the gap in r²SCAN with a U missed measured ones by 0.5 eV on average, and was about as often too wide as too narrow.", "r²SCAN+U can choose the wrong magnetic order, or give one to a crystal that really has none."], "caution": "Some of these results are doubtful; see the notes after them.", "structure": {"cell": {"a": 4.496, "b": 5.243, "c": 5.432, "alpha": 103.83, "beta": 97.75, "gamma": 98.6}, "sites": [["Co", "1a", 0, 0, 0], ["Fe", "1a", 0.0317, 0.369, 0.6108], ["P", "1a", 0.4172, 0.8991, 0.5319], ["P", "1a", 0.6012, 0.4642, 0.1043], ["O", "1a", 0.2368, 0.0551, 0.3836], ["O", "1a", 0.224, 0.7646, 0.6942], ["O", "1a", 0.2988, 0.3052, 0.9403], ["O", "1a", 0.5021, 0.6556, 0.3393], ["O", "1a", 0.7235, 0.065, 0.6831], ["O", "1a", 0.7804, 0.6278, 0.9597], ["O", "1a", 0.7908, 0.2941, 0.2272]], "relaxed_in": "r²SCAN+U (U = 2.3 eV on Co and 2.5 eV on Fe)", "starting_structure": "a calculated one from the Open Quantum Materials Database", "slab": {"atoms": 88, "thickness_A": 20.8, "surface_cell": {"a": 4.5, "b": 10.49, "gamma": 98.6}}}, "values": {"mean_surface_energy_J_per_m2": null, "ionisation_energy_eV": null, "electron_affinity_eV": null}, "ground_state": {"method": "r²SCAN+U", "program": "dft", "energy_above_hull_meV_per_atom": 5, "magnetic_order": "antiferromagnetic"}, "notes_on_the_results": {"notes": ["Those differ slightly, which adds to the error of any difference between the runs, and can by itself fail a check.", "As cut, the slab has an electric field inside, from a polar cut or from charge that passes between its sides, and it wasn't relaxed. Another termination of this face needn't have one. Such a field tilts a slab's levels, and makes its energy depend on its thickness. So its figures are unreliable, and none is given as a value."], "on_the_method": {"known_error": "None applies, since it gives no value."}}, "run_times": {"this_property": ["The learned potential PET-OMat, first guess at the structure, which DFT may not use (22 atoms): 9 s on 4 vCPUs (Intel Xeon).", "The learned potential PET-OMat, screening and relaxations of candidate slabs, 4 runs: from 2.2 min (at most 96 atoms, 1 face) to 8.2 min (at most 96 atoms, 12 faces) on 16 vCPUs, summing to 19 min.", "r²SCAN+U single point, 7 runs (spin-polarised): from 11 s (22 atoms, 50 k-points) to 28 min (110 atoms, 65 k-points, cell with vacuum) on 16 vCPUs (AMD EPYC), summing to 40 min.", "r²SCAN+U single point, with its SCF unconverged (66 atoms, 20 k-points, spin-polarised, cell with vacuum): 20 min on 16 vCPUs (AMD EPYC).", "r²SCAN+U single point (66 atoms, 20 k-points, spin-polarised, cell with vacuum): 12 min on 32 vCPUs (AMD EPYC).", "r²SCAN+U single point with band energies (22 atoms, 32 k-points, bands at 1 k-point, spin-polarised): 10 s on 16 vCPUs (AMD EPYC).", "HSE06 single point with band energies (22 atoms, 32 k-points, bands at 4 k-points, spin-polarised): 64 s on 16 vCPUs (AMD EPYC).", "Together these used 28 vCPU-hours.", "These runs were for 3 cuts of its faces together."]}}